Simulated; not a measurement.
{"formula": "C32H26O8", "space_group": "P-1", "property": "orbital make-up of the electronic states", "method": {"name": "r²SCAN+rVV10, with Löwdin's projections of the states", "program": "our DFT code", "known_error": "In our tests on 61 crystals, our DFT code and VASP agreed within 0.05 eV on a centre and 1 point on a share nine times in ten, but another choice of orbitals often changes a share by 10 to 60% of itself, and typically moves a centre by 0.1 eV, or by 0.3 for an early metal's d and 0.7 for a metal's p."}, "notes": ["Our DFT code projects the states on free atoms' orbitals, made orthogonal by Löwdin's method, and our own script averages over energy, so counts and shares are approximate.", "A shell's centre is the mean energy of the middle 80% of its filled states, over all its element's atoms, and its marks are the means around their 10% and 90% points. Its count includes its share of the bonds, so a formally empty shell has one too.", "Energies are from the valence-band top, and states are counted down to −12 eV. A shell may have gaps between its marks, so its centre is a mean and needn't be a level. Weight in a distant band can pull a mark far out, and the centre too.", "The shares of the highest filled and the lowest empty state are means over any states that are degenerate with them. Those within 0.3 eV can differ, since a flatter band nearby can outweigh that state.", "The rest of the states lies in shells that aren't named, such as most elements' outer s, or in no orbital, as between the atoms."], "caution": "Some of these results are doubtful; see the notes after them.", "structure": {"cell": {"a": 6.089, "b": 9.508, "c": 11.159, "alpha": 68.54, "beta": 80.27, "gamma": 85.92}, "sites": [["C", "2i", 0.0396, 0.0689, 0.1143], ["C", "2i", 0.0552, 0.7664, 0.6334], ["C", "2i", 0.0668, 0.2254, 0.7148], ["C", "2i", 0.0884, 0.2169, 0.0256], ["C", "2i", 0.0759, 0.6742, 0.9991], ["C", "2i", 0.1537, 0.8097, 0.2214], ["C", "2i", 0.1831, 0.9677, 0.8197], ["C", "2i", 0.2045, 0.9535, 0.1379], ["C", "2i", 0.2367, 0.86, 0.5326], ["C", "2i", 0.2328, 0.1178, 0.7336], ["C", "2i", 0.2357, 0.3859, 0.364], ["C", "2i", 0.2944, 0.7089, 0.9323], ["C", "2i", 0.3008, 0.4271, 0.568], ["C", "2i", 0.3469, 0.8516, 0.8439], ["C", "2i", 0.3624, 0.4464, 0.4361], ["C", "2i", 0.4367, 0.4779, 0.6326], ["H", "2i", 0.0604, 0.1672, 0.3219], ["H", "2i", 0.0389, 0.5625, 0.071], ["H", "2i", 0.1193, 0.674, 0.7113], ["H", "2i", 0.1671, 0.9478, 0.4537], ["H", "2i", 0.2569, 0.2422, 0.974], ["H", "2i", 0.2785, 0.7206, 0.2373], ["H", "2i", 0.3336, 0.9133, 0.5778], ["H", "2i", 0.3472, 0.789, 0.4907], ["H", "2i", 0.3732, 0.9803, 0.0873], ["H", "2i", 0.4024, 0.1462, 0.6849], ["H", "2i", 0.4241, 0.6227, 0.951], ["H", "2i", 0.4831, 0.4998, 0.7863], ["H", "2i", 0.516, 0.8767, 0.7928], ["O", "2i", 0.0681, 0.2979, 0.4351], ["O", "2i", 0.0954, 0.3742, 0.6343], ["O", "2i", 0.2888, 0.4116, 0.2465], ["O", "2i", 0.3664, 0.4548, 0.7587]], "relaxed_in": "r²SCAN+rVV10", "starting_structure": "a measured one from the Crystallography Open Database"}, "values": {"filled_shells": {"C 2p": {"electrons_per_atom": 2.7, "centre_eV": -5.27, "lower_mark_eV": -9.6, "upper_mark_eV": -1.4}, "H 1s": {"electrons_per_atom": 0.7, "centre_eV": -6.02, "lower_mark_eV": -10.4, "upper_mark_eV": -3.2}, "O 2p": {"electrons_per_atom": 4.4, "centre_eV": -5.18, "lower_mark_eV": -9.4, "upper_mark_eV": -2.1}}, "shares_within_0.3_eV_of_the_valence_band_top_percent": {"C 2p": 90, "O 2p": 9, "the rest": 1}, "shares_within_0.3_eV_of_the_conduction_band_bottom_percent": {"C 2p": 70, "O 2p": 26, "H 1s": 1, "the rest": 4}, "shares_of_the_highest_filled_state_percent": {"C 2p": 88, "O 2p": 11, "the rest": 1}, "shares_of_the_lowest_empty_state_percent": {"C 2p": 70, "O 2p": 25, "H 1s": 1, "the rest": 4}}, "ground_state": {"method": "r²SCAN+rVV10", "program": "our DFT code", "energy_above_hull_meV_per_atom": 207, "magnetic_order": "none"}, "notes_on_the_results": {"notes": ["What a shell has below the lowest energy that is counted, as in the 2s bands of N, O and F, is left out, so its count can be short. That limit may run through a band here, so the marks and centres of H 1s may depend on it.", "The remaining notes are on the crystal's structure and ground state.", "In our tests on crystals of molecules, so narrow a gap in r²SCAN+rVV10 was typically 25 to 40% narrower than HSE06's, which may itself be too narrow."]}, "run_times": {"this_property": ["Our DFT code, r²SCAN+rVV10 single point with density of states (66 atoms, 36 k-points, 378-point k-mesh for the density of states): 4.7 min on 16 vCPUs (Intel Xeon)."]}}